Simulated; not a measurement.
{"formula": "CrMn6Al5", "space_group": "Cmmm", "property": "magnetic ground state among collinear orders", "method": {"name": "r²SCAN", "program": "dft", "known_error": "On metals of V to Ni other than oxides and halides in our tests, it told rightly whether a magnet has a net moment or is an antiferromagnet in 82 of 96, made strong magnets' net moments 14% too large on average, and gave moments to 13 of 22 that have no magnetic order. Its competing phases and elements may have used any of our builds. Put on one zero, their energies agreed within 0.13 meV per atom in nine of ten, but about one magnetic run in fifty ended in another state."}, "notes": ["The moments are spins alone, and a site's is that within a sphere whose radius is about 0.4 of its atom's shortest bond.", "A label such as Mn1 counts that element's sites, in the structure's order.", "r²SCAN puts the magnetic metals Cr, Fe and Co too low in energy beside many of their compounds, so one that has been made can seem unstable, most of all where that element is among its competing phases.", "Plain r²SCAN's moments in the antiferromagnetic metals that we tested were about right where the measured ones are large, but 1 to 2 μB too high where those are about 2 μB or less. Plain r²SCAN also gives moments, small or large, to many metals that have no magnetic order.", "r²SCAN's large moments on Mn made several metals' volumes over 5% too large in our tests."], "caution": "Some of these results are doubtful; see the notes after them.", "values": {"magnetic_order": "antiferromagnetic", "kind_of_order_is_decided_in_this_method": true, "net_moment_μB_per_formula_unit": 0.0, "site_moments_μB": {"Cr": [3.1, -3.1], "Mn1": [3.09, -3.09], "Mn2": [3.02, -3.02], "Al2": [0.12, -0.12]}, "list_of_orders": [{"order": "the ground state's order (spins opposed in all of the Cr–Mn2 pairs at 2.65 Å, all of the Cr–Mn1 pairs at 2.65 Å, none of the Mn2–Mn2 pairs at 2.72 Å, none of the Mn1–Mn1 pairs at 3.63 Å and all at 3.65 Å)", "energy_meV_per_magnetic_atom": -24}, {"order": "Cr opposed to Mn (spins opposed in all of the Cr–Mn2 pairs at 2.65 Å, all of the Cr–Mn1 pairs at 2.65 Å, none of the Mn2–Mn2 pairs at 2.72 Å, none of the Mn1–Mn1 pairs at 3.63 Å and none at 3.65 Å)", "energy_meV_per_magnetic_atom": 0}, {"order": "spins opposed in all of the Cr–Mn2 pairs at 2.65 Å, all of the Cr–Mn1 pairs at 2.65 Å, all of the Mn2–Mn2 pairs at 2.72 Å, none of the Mn1–Mn1 pairs at 3.63 Å and all at 3.65 Å", "energy_meV_per_magnetic_atom": 31}]}, "structure": {"cell": {"a": 3.903, "b": 11.732, "c": 7.164}, "sites": [["Cr", "2a", 0, 0, 0], ["Mn", "4l", 0, 0.5, 0.2497], ["Mn", "8n", 0, 0.1671, 0.2504], ["Al", "2d", 0, 0, 0.5], ["Al", "4i", 0, 0.3351, 0], ["Al", "4j", 0, 0.3341, 0.5]], "relaxed_in": "r²SCAN", "starting_structure": "a calculated one from the Alexandria database"}, "ground_state": {"method": "r²SCAN", "program": "dft", "energy_above_hull_meV_per_atom": 17}, "notes_on_the_results": {"notes": ["By their coarse meshes of k-points, the list's energies can be several meV off.", "Spins are opposed in all of the Cr–Mn1 pairs at 2.65 Å and in all of the Cr–Mn2 pairs at 2.66 Å. The spins form alternating (001) layers, 1.8 to 3.6 Å apart.", "This is the lowest state found from 35 collinear starts. The list's distances and energies, per Cr or Mn atom, are from rougher runs with fewer k-points, on the structure relaxed from parallel spins. With the two compared states relaxed and with the full k-points, this state lies 30 meV per Cr or Mn atom below the state that parallel spins led to. Some spins of a parallel start turned over by themselves, so there is no relaxed parallel state to compare with. The list leaves out further states, from +36 up."]}}